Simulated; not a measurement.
{"formula": "YNbO4", "space_group": "I4_1/a", "property": "core-level binding energy in X-ray photoemission", "of": {"line": "Y 3d5/2"}, "method": {"name": "HSE06 without the valence electrons' spin–orbit coupling, with a core electron taken out of one atom in a supercell of 96 atoms, and the valence electrons relaxed (ΔSCF)", "program": "dft", "known_error": "In our tests without moments, this calculation in HSE06 put 15 measured lines of elements past Ti too low by 0.4 to 2.8 eV, so only differences between one element's crystals should be set against measurements."}, "notes": ["The hole leaves the supercell charged. The DFT code adds 0.44 eV for its periodic images, with the electrons' permittivity of 4.2 to 4.5 that it gives in r²SCAN.", "Counted from the valence band's top, an energy tells as much of that top as of the atom's charge, and a spectrum that is counted from the Fermi level would lie higher.", "The energies are the calculation's own, with no measured line to set their scale. In the supercell, the DFT code's search for a lower state of the electrons was off. Satellites, vibrations and surfaces are left out.", "The remaining notes are on the crystal's structure and ground state.", "A measured crystal that otherwise matches it is reported with a distortion to a lower symmetry, which the calculated one lacks.", "In a wide-gap oxide of Ti, V, Nb, Ta, Mo or W, the gap in r²SCAN is typically 0 to 15% below the measured edge of absorption, by our tests."], "structure": {"origin_choice": 2, "cell": {"a": 5.198, "c": 10.983}, "sites": [["Y", "4a", 0, 0.25, 0.125], ["Nb", "4b", 0, 0.25, 0.625], ["O", "16f", 0.1774, 0, 0.2853]], "relaxed_in": "r²SCAN", "starting_structure": "a calculated one from the Materials Project"}, "values": {"binding_energy_from_the_valence_band_top_eV": 153.3, "counted_from": "the valence band's top"}, "ground_state": {"method": "r²SCAN", "program": "dft", "energy_above_hull_meV_per_atom": 0, "magnetic_order": "none"}, "notes_on_the_results": {"notes": ["The same calculation in plain r²SCAN gives 155.32 eV. Part of that difference is the core's own, and alike in all of the element's crystals."]}, "run_times": {"this_property": ["HSE06 single point (12 atoms, 72 k-points): 9 s on 16 vCPUs (AMD EPYC).", "r²SCAN DFPT permittivity and Born charges with their ground state (12 atoms, 75 k-points, 75-point k-mesh for the density and further k-points of its own for the field's response): 4 s on 16 vCPUs (AMD EPYC).", "pydefect, image-charge correction: 2 s on 4 vCPUs (Intel Xeon).", "HSE06 ΔSCF core-level binding energy from a ground state and a spin-polarised core-hole run (96 atoms, 9 k-points): 33 min on 32 vCPUs (AMD EPYC).", "r²SCAN single point (12 atoms, 72 k-points): 3 s on 4 vCPUs (AMD EPYC).", "r²SCAN ΔSCF core-level binding energy from a ground state and a spin-polarised core-hole run (96 atoms, 9 k-points): 88 s on 16 vCPUs (AMD EPYC).", "Together these used 18 vCPU-hours."]}}